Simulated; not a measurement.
{"fragment": "SiH3Cl", "formula": "SiH3Cl", "covered_by": "CH2CHCH2*, 4 in the cell, or 3.4 a nm²", "face": "CoSi(100)", "about": "Part of a network of reactions for the thermal atomic layer deposition of CoSi on itself. The slab was cut from the crystal at rev-vdW-DF2's lattice (a = 4.419 Å), and is 7.5 Å thick, with its lowest 50% of atoms held and Co and Si outermost. In rev-vdW-DF2 it had the lowest surface energy, by only 1 to 3%, of 29 endings of 6 low-index faces that aren't polar, each in its smallest cell, at chemical potentials midway between those of the film's equilibria with its two neighbouring solids. In rev-vdW-DF2's tests of this slab with Cl, CO and an adatom, a finer k-mesh than the energies' moved an energy of adsorption by up to 0.008 eV (0.5%), a wider cell (where the site was the same) by 0.005 eV (0.3%), and more held layers by 0.01 eV (0.7%), where the percentages are of those energies' mean size. The clean slab has no moment in rev-vdW-DF2, but r²SCAN+rVV10 has a magnetic state that is 20 meV an atom lower, which isn't used.", "method": "Plane-wave PAW DFT in our DFT code. rev-vdW-DF2 made the structures and vibrations, from starts that learned potentials proposed, and r²SCAN+rVV10, optB88-vdW and RPBE are single points on those structures. optB88-vdW is close kin to rev-vdW-DF2, so their agreement shows little. RPBE has no dispersion, so it binds large fragments too weakly, to the slab and to each other. A star marks what is adsorbed. Energies are electronic, with no zero-point energy unless they say so. PET-MAD ran with D3 dispersion. The slab is Co48Si48, with its lowest 48 atoms held, in a cell of 1.17 nm² by 27.5 Å, with a dipole correction. Its k-mesh is 2×2 shifted for structures and 3×3 for energies, which are extrapolated from a Gaussian smearing of 0.2 eV. Each energy had a search for lower electronic states. rev-vdW-DF2's also tested for a magnet, and the other methods have spin only where it found one. In a bond or a structure the slab's atoms are marked (s) and the layer's (l), and z is from the slab's highest atom under the layer alone. Atoms count as bonded within 1.22 times the sum of their covalent radii plus 0.1 Å, and hollows of different stacking aren't told apart. Wavenumbers are with the slab held still, so by the reduced mass the stretch of a bond to one of its atoms is too low, by up to about half where that atom is much the lighter. The layer is held still too, so the stretch of a heavy atom's bond to one of its light atoms can be several times too low. The layer's copies are spectators, and whatever the equation names is added to them. Every structure has that same count, which stay whole on the slab but are arranged anew, and its energy is taken against the layer alone, as its own search arranged it, which needn't be the lowest way. What is added can squeeze the spectators into the rest of a small cell, which can cost more than on a wide face at this coverage. Only a metal atom that is added, bare or in a complex, may bond to spectators, and not if one of its ligands is their like. Any other bond to one counts as another species, and so as another step. Whether such a layer would form, or last at a process's temperature, isn't tested here.", "the_layer_alone_in_rev-vdW-DF2": {"copies_by_their_bonds": {"C to 1 Co (×2); C to 1 Si": 4}}, "known_errors": ["Against 9 binding energies of H, O and small molecules on Ru, Rh and Ir, derived from measurements, the mean absolute error was 0.33 eV (29% of the mean size) in rev-vdW-DF2, 0.49 (43%) in r²SCAN+rVV10, 0.33 (29%) in optB88-vdW and 0.29 (25%) in RPBE. In rev-vdW-DF2, all of them were too strong. RPBE's error is mostly that of NH₃ and two alkanes, which it binds too weakly or not at all. In rev-vdW-DF2, 7 differences between them of over 0.2 eV (0.61 on average) were 25% off, and 100% had the right sign. So rev-vdW-DF2 missed our pass mark (0.2 eV and 25%, with differences under 50% off and 85% right in sign). Trends between faces are barely tested. No measured case had a halogen, a precursor or a large ligand, or was on Mo or a compound.", "That check is of clean faces. Among spectators only two values were checked, water's binding among O on Ru and CO's barrier to burning among O on Rh (with 0.44 of a layer, against the measured 0.5), and the mean absolute error was 0.18 eV (20% of the mean size) in rev-vdW-DF2, 0.33 (37%) in r²SCAN+rVV10, 0.18 (21%) in optB88-vdW and 0.27 (30%) in RPBE. These are too few for a pass.", "A lower arrangement may exist. A fragment that is no step's reactant has seldom had such a start.", "Of 161 random states and tops on covered faces, a search twice as long from another seed found one lower by over 0.1 eV for 29 (18%), by 1.12 eV at most, and only a higher one for 25. It found one for 1 of the 2 that had none.", "In 14 random cases with no spin in the narrower cells, VASP's r²SCAN+rVV10 gave the saddles' heights over their two ends within 0.008 eV of this program's on average (1.0% of their mean size), and 0.04 eV at worst."], "search": "The learned potential PET-MAD relaxed 56 starts, and then 32 changes to the lowest. The starts brought the free molecule down onto the layer or into a hole in it, or took its poses from the clean face, so a lower form may lie behind a barrier. Some were set aside, as it broke up (7 starts). Another learned potential relaxed the lowest again. DFT relaxed 6 of the proposed structures.", "reaction": "SiH3Cl(g) → SiH3Cl*", "its_energy_eV": {"covered": {"rev-vdW-DF2": -0.94, "r²SCAN+rVV10": -1.17, "optB88-vdW": -0.88, "RPBE": 0.52, "range": "1.69 eV, 193% of their mean size (0.29 eV without RPBE)", "signs": "differ, but only by RPBE's"}, "clean": {"rev-vdW-DF2": -1.57, "r²SCAN+rVV10": -1.78, "optB88-vdW": -1.49, "RPBE": -0.74}}, "rise_from_the_clean_face_eV": {"rev-vdW-DF2": 0.62, "r²SCAN+rVV10": 0.62, "optB88-vdW": 0.61, "RPBE": 1.25, "range": "0.64 eV, 83% of their mean size (0.01 eV without RPBE)", "signs": "agree"}, "entrance": "PET-MAD pressed the molecule through the layer onto the slab and lifted it off in several ways, and DFT relaxed only the highest point of the lowest one or two, with the height of its centre held and springs that keep its bonds from stretching far, which can raise it. A point whose layer then moved by over 0.8 Å is passed over, so the easiest way in may be lower. It lay 5.0 Å from the slab, and at -0.16 eV against the free molecule in rev-vdW-DF2. So no clear barrier over the gas was seen, but the potential may hide one further in. The layer moved by up to 0.3 Å in that relaxation, so a point further in may lie higher.", "in_rev-vdW-DF2": {"bonded": "Si to 1 Co and 1 Si; H to 1 Co; Cl to 1 Co", "bonded_on_the_clean_face": "Si to 1 Co; H to 1 Co; Cl to 1 Co", "bonds_to_the_slab_Å": {"Si1–Co(s)": [2.24], "Si1–Si(s)": [2.73], "H2–Co(s)": [1.53], "Cl5–Co(s)": [2.38]}, "own_bonds_Å": {"Si1–H2": 1.79, "Si1–H3": 1.5, "Si1–H4": 1.49, "Si1–Cl5": 2.35}, "bader_charge_e": -0.27, "bader_charges_e": {"Si1": 2.0, "H2": -0.34, "H3": -0.65, "H4": -0.64, "Cl5": -0.64}, "work_function_eV": {"the_layer_alone": 4.07, "with_it": 4.3}, "wavenumbers_cm-1": "82 107 150 181 265 303 408 460 729 739 889 925 1814 2117 2136", "to_the_nearest_spectators_Å": ["H4–H(l) 1.96", "Cl5–H(l) 2.73", "Cl5–H(l) 2.78"], "structure_Å": "Si1 0.00 0.00 1.89; H2 1.15 -1.24 1.30; H3 -0.69 -0.88 2.89; H4 0.97 0.84 2.66; Cl5 -1.69 1.62 2.01; Si(s) -1.50 -0.05 -0.39; Co(s) 0.62 -0.85 -0.08; Co(s) -2.32 2.04 -0.25; H(l) 2.27 2.22 2.16; H(l) -0.12 3.85 2.06; H(l) -3.79 3.41 2.35"}, "doubts": ["Some of these results are doubtful; see the notes after them."], "notes_on_the_results": {"doubts": ["On PET-MAD 7 of 56 starts of SiH3Cl* broke up, so it may split where it reaches the slab, as most of those starts put it in a ready hole in the layer. Its state is only the lowest that stayed whole.", "On PET-MAD 18 of 40 starts of SiH3Cl* on the clean face broke up, so it may split as it lands. Its state is only the lowest that stayed whole."]}, "run_times": ["a search for a fragment's layers with the learned potential PET-MAD (176 atoms): 5,891 s on 16 vCPUs (AMD EPYC).", "anneals by molecular dynamics, and relaxations with a learned potential, and not DFT (128 atoms): 136 s on one shared H100.", "relaxations with a learned potential, and not DFT, 2 runs (128 to 133 atoms): 1 to 2 s each on one shared H100.", "rev-vdW-DF2 relaxation of a slab in our DFT code, 11 runs (128 to 133 atoms): 85 to 378 s each on 16 vCPUs (AMD EPYC, Intel Xeon).", "rev-vdW-DF2 single point on a slab in our DFT code, with a search for lower electronic states, 4 runs (128 to 133 atoms): 39 to 891 s each on 16 vCPUs (AMD EPYC, Intel Xeon).", "a search for a fragment's poses with the learned potential PET-MAD (101 atoms): 485 s on 16 vCPUs (AMD EPYC).", "a search for a fragment's poses among spectators with the learned potential PET-MAD (133 atoms): 837 s on 16 vCPUs (AMD EPYC).", "r²SCAN+rVV10 single point on a slab in our DFT code, with a search for lower electronic states, 3 runs (128 to 133 atoms): 236 to 650 s each on 16 vCPUs (AMD EPYC, Intel Xeon).", "optB88-vdW single point on a slab in our DFT code, with a search for lower electronic states, 3 runs (128 to 133 atoms): 81 to 208 s each on 16 vCPUs (AMD EPYC, Intel Xeon).", "RPBE single point on a slab in our DFT code, with a search for lower electronic states, 3 runs (128 to 133 atoms): 76 to 106 s each on 16 vCPUs (AMD EPYC, Intel Xeon).", "rev-vdW-DF2 force constants of an adsorbate by finite differences in our DFT code (133 atoms): 525 s on 16 vCPUs (Intel Xeon).", "rev-vdW-DF2 relaxation with a molecule's height held in our DFT code, with the learned potential PET-MAD choosing the steps, 2 runs (133 atoms): 114 to 120 s each on 16 vCPUs (AMD EPYC)."]}